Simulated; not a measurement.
{"formula": "Rb4Au2BiP", "space_group": "Amm2", "property": "refractive index and optical absorption", "method": {"name": "r²SCAN+rVV10 by independent particles, moved to HSE06's gap, without excitons, local fields, phonons or spin–orbit coupling", "program": "dft", "known_error": "In our tests on 54 crystals with direct gaps over 1.2 eV, it missed the refractive index measured below the gap by 3% on average, while Abbe numbers were about a quarter too high, and absorption near the edge was often only half the measured."}, "notes": ["If p, d or f levels of Au and Bi form a band edge, spin–orbit coupling mixes them, which can brighten a weak or forbidden transition, though not one that parity forbids, and can shrink the spread between polarisations.", "The onsets share the error of HSE06's gap. In our tests on 56 compounds of Tl, Pb or Bi, HSE06 without spin–orbit coupling missed the measured gap by 0.5 eV on average, and was usually too wide.", "The remaining notes are on the crystal's structure and ground state.", "With spin–orbit coupling a gap in r²SCAN+rVV10 is usually too narrow, so it needn't be nearer the real one than the gap without."], "caution": "Some of these results are doubtful; see the notes after them.", "structure": {"cell": {"a": 6.752, "b": 10.652, "c": 7.685}, "sites": [["Rb", "4d", 0, 0.1626, 0], ["Rb", "4e", 0.5, 0.1752, 0.328], ["Au", "4c", 0.2767, 0, 0.6936], ["Bi", "2a", 0, 0, 0.4313], ["P", "2b", 0.5, 0, 0.9335]], "relaxed_in": "r²SCAN+rVV10", "starting_structure": "a calculated one from the Open Quantum Materials Database"}, "values": {"refractive_index_at_long_wavelengths": 2.65, "electronic_permittivity": 7.01, "refractive_index_at_589_nm": 3.49, "refractive_index_at_589_nm_by_polarisation": {"along a": 3.61, "along b": 3.11, "along c": 3.72}, "birefringence_at_long_wavelengths": 0.507, "birefringence_at_589_nm": 0.606, "abbe_number": null, "onset_of_direct_absorption_at_1_per_μm_eV": 2.07, "onset_above_band_gap_eV": 0.45, "onset_of_direct_absorption_at_10_per_μm_eV": 2.3, "direct_absorption_at_589_nm_per_μm": 2.1, "efficiency_of_an_ideal_solar_cell_0.5_μm_thick_by_direct_absorption_percent": 21.4}, "ground_state": {"method": "r²SCAN+rVV10", "program": "dft", "energy_above_hull_meV_per_atom": 16, "magnetic_order": "none"}, "notes_on_the_results": {"notes": ["Every transition is moved up by 0.32 eV, which makes the least direct gap 1.62 eV, as in HSE06. That is also its band gap.", "The transition across r²SCAN+rVV10's least direct gap, at Γ, is weak: its Kane energy 2|p|²/m is 0.47 eV, as a mean over polarisations (0.00 along a, 1.4 along b and 0.00 along c). The first transition at that point whose mean Kane energy is 1 eV or more lies 1.27 eV higher.", "Direct absorption that is under 1 per μm, but can still matter in a thick piece, begins at the least direct gap of 1.62 eV.", "Some polarisation reaches 1 per μm at 1.65 eV, and at 2.27 eV all of them do, a spread of 0.62 eV. By axis, it is first reached at 2.27 eV along a, 1.65 eV along b and 2.11 eV along c. In between, the strongest absorption falls back to 1.9 per μm, at 2.00 eV.", "Up to 9 eV, the mean ε₂, smoothed by 0.1 eV, has peaks of 13 at 3.0 eV and 5.0 at 5.5 eV.", "Light of 589 nm lies above the direct gap, so the index there is the real part of a complex one, which we haven't tested and which can change fast with the wavelength. The mean index rises by 0.4897 from 656 to 486 nm, for an Abbe number of 5.1, which doesn't count, since the crystal absorbs at or near those wavelengths.", "Sunlight (AM1.5G) offers 24.8 mA/cm² above the band gap of 1.62 eV, of which a film 500 nm thick on a mirror, with no reflection at its front, absorbs 17.7. With only the radiative loss of a perfect absorber with that gap, a film's efficiency would be 21.4%.", "Spin–orbit coupling, which is left out, narrows the least direct gap by 0.16 eV, and may move the onsets by as much. The absorption at 589 nm could then be much stronger.", "The remaining notes are on the crystal's structure and ground state.", "Spin–orbit coupling narrows the gap in r²SCAN+rVV10 little, if at all. In our tests on such compounds of Pb, Bi or Po, that gap was typically 20 to 30% narrower than HSE06's, which may itself be too wide."]}, "run_times": {"this_property": ["HSE06 single point with band energies (8 atoms, 64 k-points, bands at 2 k-points): 15 s on 16 vCPUs (AMD EPYC).", "r²SCAN+rVV10 single point with independent-particle optics (8 atoms, 60 k-points, 30-point k-mesh for the optics, 95 bands, k·p interpolation between the k-points): 66 s on 4 vCPUs (Intel Xeon).", "r²SCAN+rVV10 single point with independent-particle optics (8 atoms, 60 k-points, 1 k-point for the optics, 14 empty bands): 32 s on 4 vCPUs (Intel Xeon).", "Together these used 11 vCPU-minutes."]}}